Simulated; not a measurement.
{"film": "amorphous InGaZnO₄ of low density (5.24 g/cm³)", "defect": "an oxygen vacancy", "method": "Plane-wave PAW DFT in VASP 6.6.1, with the potentials In_d, Ga_d_GW, Zn, O and H, at 450 eV, in a periodic amorphous cell of about 72 metal atoms, made self-consistent at the one k-point (¼, ¼, ¼). Each run begins with a rough one in PBEsol, which in a charged cell gives a BRMIX warning, as it starts from neutral atoms. Every run is a single point at a structure that r²SCAN relaxed in our DFT code, in a cell that a learned potential had quenched. A defect's structure is a minimum from a search about one site. It needn't be the lowest there, nor its charge the stable one. The cell has one defect for about 100 O, and a uniform background cancels any charge. Its O are matched to the perfect film's by the least movement, which also names any vacant site, and a distance from the defect is from the nearest of that site and its H. The O K edge is the absorption of X-rays by one O's 1s electron, in the dipole approximation, as the mean of three polarisations. The cell is made self-consistent, without spin, with a whole 1s electron or half of one taken from that O and from the cell, in the meta-GGA r²SCAN or LAK. With that density held, the empty levels are found at four special k-points. A line's energy is its level, plus the cost in total energy of the whole hole in the same functional, plus one constant for each method, which puts crystalline ZnO's highest peak at 537.6 eV, the median of seven published spectra, which span 1.1 eV. Lines are Gaussians, 1 eV wide at half height, and there are no vibrations or excitations of a second electron. Everything is for 528 to 548 eV. The edge is where the cross-section first reaches 0.25 Mb, the mean energy is weighted by it, and a peak is a maximum that stands out by 3% of the highest. An initial-state shift is the depth of r²SCAN's 1s level with no hole, less the mean in the perfect cell. For that, the levels of the half of the atoms that lie furthest from the defect are aligned with the perfect cell's. The O is the hydroxyl's, or at a vacancy the one within 4 Å whose level the vacancy changes most, up or down. It's compared with the O at the same site of the perfect film. A film's spectrum would be the mean over all its O. The initial-state shifts aren't corrected for the charged defect's periodic images or background. In, Ga and Zn count as bonded to O within 2.65, 2.35 and 2.5 Å, and to H within 2.45, 2.2 and 2.25, and H to O within 1.3.", "film's_making": "The film is modelled by 8 cubic, periodic and stoichiometric cells of 168 atoms, with no surface and no hydrogen of their own. A learned potential cooled each from a melt, at 10 K/ps from 1,900 to 700 K, in a swollen box that it then released, which left it less dense, with wider voids. r²SCAN relaxed the cells to zero pressure, though a cube keeps a shear stress of about 1 GPa, and aged them: it put a vacancy (neutral, and +2) or a proton at each O, or a hydride beside each metal atom, relaxed, undid that and relaxed again, and kept any form that was over 0.04 eV lower with no O–O or metal–metal bond. A wider search can still find lower ones. A sputtered or ALD film isn't made so, and its structure may differ.", "known_errors": "At three sites in r²SCAN with a whole hole, a 3×3×3 mesh in place of the four k-points changed the cross-section by 1% on average, and moved the edge and peaks by at most 0.1 eV, though a faint peak can come or go. No larger cell was tried, and no second code has repeated a spectrum.", "lab_check": "Six measured peaks of crystalline β-Ga₂O₃, In₂O₃ and Mg(OH)₂ were compared with our nearest ones. On the scale that we had fixed beforehand, from the highest peaks of ZnO and MgO, r²SCAN's with a whole hole were 1.0 eV off on average, or 30% of the peaks' spacing, which misses our bar of 15%. That matched different peaks of MgO, so after seeing the spectra we set the scale here on ZnO alone. On it the miss is 0.5 eV (15%) with a whole hole in either functional, which is no fresh test. Half a hole does as well on the oxides, but gives no separate first peak in the hydroxide. The heights weren't checked, and we found no measured spectrum of a film like these or of a defect.", "series": "O K edges: oxygen vacancies in amorphous InGaZnO₄ of low density (5.24 g/cm³)", "cell": {"name": "cell 8, site 117", "atoms_with_no_defect": "In24 Ga24 Zn24 O96", "side_Å": 13.34, "film's_density_g/cm³": 5.24}, "charge": "+2", "metals_about_the_vacant_site_in_the_perfect_film": "InGa2", "atoms_within_4_Å_of_the_defect_or_described_below,_by_their_numbers_in_this_cell,_xyz_in_Å": "the vacant site: 0.00 0.00 0.00; O 151: 1.40 1.06 -0.70; Ga 32: 1.56 0.17 1.07; O 93: 0.62 -1.41 1.17; Ga 27: -0.23 1.13 -1.62; O 123: -1.34 1.72 -0.17; In 4: -1.25 -2.21 0.68; O 158: 1.08 1.34 2.38; In 16: -0.14 2.64 1.36; O 145: -0.17 -0.12 -2.97; O 164: -2.51 -0.80 1.43; O 82: -1.04 -2.48 -1.42; O 127: 3.28 -0.26 0.88; Zn 59: -3.08 0.96 1.24; Ga 44: -1.26 -1.59 -3.05; Ga 29: 2.30 2.73 -1.03; O 159: -0.44 2.69 -2.59; O 92: 1.50 3.54 0.40; In 0: 1.80 -3.08 1.51", "O": "atom 123", "is": "the most changed O within 4 Å", "neighbours_(and_how_many_O_each_metal_has)": "Ga at 1.92 Å (4 O), In at 2.16 Å (4 O), In at 2.37 Å (6 O), Zn at 2.37 Å (4 O)", "from_the_defect_Å": 2.19, "in_the_perfect_film": "Zn at 2.00 Å (4 O), In at 2.04 Å (4 O), In at 2.08 Å (5 O)", "moved_from_there_Å": 0.74, "initial-state_shift_in_r²SCAN_eV": 0.83, "of_which_the_change_from_the_perfect_film_eV": 1.24, "absorption_in_the_perfect_film": {"cross-section_in_Mb_at_every_0.5_eV_from_528_eV": {"r²SCAN, whole hole": "0.00 0.00 0.00 0.01 0.04 0.14 0.25 0.40 0.62 0.82 0.83 0.73 0.77 0.80 0.76 0.70 0.63 0.55 0.52 0.52 0.50 0.52 0.57 0.61 0.59 0.53 0.47 0.43 0.43 0.44 0.41 0.39 0.35 0.31 0.31 0.35 0.37 0.38 0.40 0.43 0.46", "r²SCAN, half a hole": "0.00 0.00 0.00 0.02 0.06 0.15 0.27 0.42 0.63 0.83 0.79 0.75 0.84 0.94 0.92 0.84 0.78 0.73 0.72 0.66 0.61 0.62 0.67 0.71 0.71 0.64 0.56 0.55 0.57 0.53 0.50 0.45 0.38 0.36 0.39 0.40 0.41 0.42 0.45 0.48 0.49", "LAK, whole hole": "0.00 0.00 0.00 0.01 0.05 0.14 0.27 0.46 0.69 0.85 0.78 0.73 0.75 0.72 0.68 0.66 0.62 0.55 0.51 0.49 0.47 0.51 0.58 0.62 0.57 0.50 0.45 0.42 0.42 0.40 0.37 0.36 0.33 0.31 0.33 0.37 0.39 0.41 0.42 0.43 0.44"}, "peaks_in_eV_(and_Mb)": {"r²SCAN, whole hole": "532.7 (0.86), 534.4 (0.80), 539.5 (0.61)", "r²SCAN, half a hole": "532.6 (0.84), 534.6 (0.95), 539.7 (0.72), 541.9 (0.57)", "LAK, whole hole": "532.6 (0.86), 539.4 (0.62)"}, "edge_eV": {"r²SCAN, whole hole": 530.98, "r²SCAN, half a hole": 530.9, "LAK, whole hole": 530.94}, "mean_energy_eV": {"r²SCAN, whole hole": 538.33, "r²SCAN, half a hole": 538.45, "LAK, whole hole": 538.31}}, "absorption_with_the_defect": {"cross-section_in_Mb_at_every_0.5_eV_from_528_eV": {"r²SCAN, whole hole": "0.00 0.00 0.00 0.00 0.00 0.03 0.12 0.26 0.64 1.13 1.18 1.04 0.94 0.85 0.76 0.69 0.69 0.65 0.60 0.61 0.53 0.42 0.39 0.38 0.42 0.49 0.53 0.49 0.44 0.40 0.37 0.37 0.38 0.35 0.33 0.32 0.29 0.28 0.31 0.35 0.39", "r²SCAN, half a hole": "0.00 0.00 0.00 0.00 0.01 0.04 0.14 0.29 0.54 0.91 1.24 1.27 1.16 1.08 1.00 0.91 0.84 0.75 0.80 0.81 0.66 0.55 0.50 0.48 0.53 0.61 0.62 0.59 0.55 0.51 0.49 0.46 0.41 0.40 0.38 0.34 0.32 0.34 0.37 0.40 0.42", "LAK, whole hole": "0.00 0.00 0.00 0.00 0.01 0.05 0.13 0.31 0.81 1.16 1.08 0.96 0.90 0.84 0.73 0.65 0.65 0.60 0.59 0.60 0.50 0.40 0.38 0.38 0.42 0.49 0.51 0.47 0.43 0.39 0.37 0.37 0.36 0.33 0.32 0.31 0.28 0.29 0.32 0.36 0.38"}, "peaks_in_eV_(and_Mb)": {"r²SCAN, whole hole": "532.8 (1.21), 540.9 (0.53)", "r²SCAN, half a hole": "533.2 (1.29), 537.3 (0.83), 540.8 (0.63)", "LAK, whole hole": "532.5 (1.17), 540.8 (0.51)"}, "edge_eV": {"r²SCAN, whole hole": 531.48, "r²SCAN, half a hole": 531.39, "LAK, whole hole": 531.39}, "mean_energy_eV": {"r²SCAN, whole hole": 537.93, "r²SCAN, half a hole": 538.07, "LAK, whole hole": 537.89}}, "change_from_the_perfect_film_eV": {"edge": {"r²SCAN, whole hole": 0.49, "r²SCAN, half a hole": 0.49, "LAK, whole hole": 0.45}, "mean energy": {"r²SCAN, whole hole": -0.4, "r²SCAN, half a hole": -0.38, "LAK, whole hole": -0.42}}, "run_times": ["r²SCAN ground state, with core levels and field gradients, in VASP, 2 runs (167 to 168 atoms): 573 to 616 s each on 16 vCPUs (AMD EPYC).", "r²SCAN single point with a core hole, and its absorption at that density, in VASP, 2 runs (167 to 168 atoms): 1,150 to 2,833 s each on 16 vCPUs (AMD EPYC).", "r²SCAN single point with half a core hole, and its absorption at that density, in VASP, 2 runs (167 to 168 atoms): 2,858 to 3,360 s each on 16 vCPUs (AMD EPYC, Intel Xeon).", "LAK single point with a core hole, and its absorption at that density, in VASP, 2 runs (167 to 168 atoms): 2,119 to 2,464 s each on 16 vCPUs (AMD EPYC, Intel Xeon).", "LAK ground state, with core levels and field gradients, in VASP, 2 runs (167 to 168 atoms): 772 to 1,094 s each on 16 vCPUs (AMD EPYC, Intel Xeon)."]}